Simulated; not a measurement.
{"formula": "BaCu3Ga2", "space_group": "C2/m", "property": "orbital make-up of the electronic states", "method": {"name": "r²SCAN, with Löwdin's projections of the states", "program": "our DFT code", "known_error": "In our tests on 61 crystals, our DFT code and VASP agreed within 0.05 eV on a centre and 1 point on a share nine times in ten, but another choice of orbitals often changes a share by 10 to 60% of itself, and typically moves a centre by 0.1 eV, or by 0.3 for an early metal's d and 0.7 for a metal's p."}, "notes": ["Our DFT code projects the states on free atoms' orbitals, made orthogonal by Löwdin's method, and our own script averages over energy, so counts and shares are approximate.", "A shell's centre is the mean energy of the middle 80% of its filled states, over all its element's atoms, and its marks are the means around their 10% and 90% points. Its count includes its share of the bonds, so a formally empty shell has one too.", "Energies are from the Fermi level, and states are counted down to −12 eV, or −17 for Ba 5p, Ga 4s and Ga 4p. A shell may have gaps between its marks, so its centre is a mean and needn't be a level. Weight in a distant band can pull a mark far out, and the centre too.", "Densities of states are of both spins, and are converged to about 5%, except beside narrow peaks and in dips. Those at the Fermi level are averaged over about 0.1 eV, so beside a steep edge they take in its tail.", "The rest of the states lies in shells that aren't named, such as most elements' outer s, or in no orbital, as between the atoms. Most metals' empty p shells aren't projected on, so their neighbours' counts and shares take in part of that weight.", "The empty d shell of Ba is projected on for the shares, and not for the counts.", "The d shell of Ba is wide enough to take in part of the neighbours' states, so its weight at the Fermi level can be too high.", "These states are calculated without spin–orbit coupling, which would split Ba 5p."], "values": {"filled_shells": {"Ba 5p": {"electrons_per_atom": 6.0, "centre_eV": -13.98, "lower_mark_eV": -14.2, "upper_mark_eV": -13.6}, "Cu 3d": {"electrons_per_atom": 9.7, "centre_eV": -3.29, "lower_mark_eV": -4.3, "upper_mark_eV": -2.4}, "Ga 4s": {"electrons_per_atom": 1.5, "centre_eV": -6.32, "lower_mark_eV": -8.8, "upper_mark_eV": -1.7}, "Ga 4p": {"electrons_per_atom": 2.8, "centre_eV": -2.65, "lower_mark_eV": -6.6, "upper_mark_eV": -0.4}}, "states_at_the_fermi_level_per_eV_per_atom": 0.49, "mean_states_per_eV_per_atom_in_ranges_from_the_fermi_level": {"−1.5 to 0 eV": 0.41, "−0.3 to 0 eV": 0.42, "0 to 0.3 eV": 0.46, "0 to 1.5 eV": 0.41}, "shares_at_the_fermi_level_percent": {"Ga 4p": 46, "Ba 5d": 23, "Cu 3d": 12, "Ga 4s": 4, "the rest": 14}, "states_at_the_fermi_level_per_eV_per_atom_of_its_element": {"Ba 5d": 0.68, "Cu 3d": 0.12, "Ga 4s": 0.064, "Ga 4p": 0.68}}, "structure": {"cell": {"a": 15.927, "b": 4.24, "c": 7.91, "beta": 115.86}, "sites": [["Ba", "4i", 0.1493, 0, 0.0953], ["Cu", "4i", 0.0151, 0, 0.6621], ["Cu", "4i", 0.3003, 0, 0.5344], ["Cu", "4i", 0.4114, 0, 0.3799], ["Ga", "4i", 0.1588, 0, 0.5872], ["Ga", "4i", 0.4714, 0, 0.7531]], "relaxed_in": "r²SCAN", "starting_structure": "a calculated one from the Alexandria database"}, "ground_state": {"method": "r²SCAN", "program": "our DFT code", "energy_above_hull_meV_per_atom": 65, "magnetic_order": "none"}, "notes_on_the_results": {"notes": ["Within 1.5 eV of the Fermi level the density of states, per eV and atom and averaged over about 0.1 eV, is highest (0.50) at +0.05 eV. Within 1.5 eV of the Fermi level it is lowest (0.29) at +1.45 eV.", "The remaining notes are on the crystal's structure and ground state.", "Another structure of this formula, one from Alexandria in space group Cmcm, lies 24 meV per atom below the crystal."]}, "run_times": {"this_property": ["Our DFT code, r²SCAN single point with density of states, 2 runs (12 atoms, 405 k-points, 2,304-point k-mesh for the density of states): 2.4 to 3.3 min each on 16 vCPUs (Intel Xeon).", "Of these, the runs added for the analysis of the shells (methods run: r²SCAN) used 53 vCPU-minutes.", "Of these, the runs added for the analysis of the Fermi level (methods run: r²SCAN) used 38 vCPU-minutes.", "A calculation may also rest on runs that weren't added for it."]}}